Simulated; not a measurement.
{"formula": "CaYAgTe3", "space_group": "C2/m", "property": "electric field gradients and quadrupole couplings", "method": {"name": "r²SCAN+rVV10", "program": "dft", "known_error": "In our tests on 74 crystals, 83 quadrupole couplings of various elements lay typically 10% from the measured ones, and within 25% four times in five, though small ones can be far off."}, "notes": ["The gradients are for atoms at rest. Vzz is the tensor's principal value of largest size. A coupling is the size of eQVzz/h, for the isotope's tabulated quadrupole moment Q (Stone, IAEA, INDC(NDS)-0833, 2021). A site's number counts its element's sites in the structure's order.", "Spin–orbit coupling is left out, which can move the gradients at and beside Te. In our tests it moved some heavy elements' by next to nothing, and Bi's in Bi₂Se₃ by over half.", "The remaining notes are on the crystal's structure and ground state.", "r²SCAN+rVV10 puts Cu's and Ag's filled d levels too high, so such a compound's gap is typically 0.6 to 1.1 eV too narrow, and can close.", "With spin–orbit coupling a gap in r²SCAN+rVV10 is usually too narrow, so it needn't be nearer the real one than the gap without."], "caution": "Some of these results are doubtful; see the notes after them.", "values": {"sites": {"Ag": {"Vzz_1e21_V_per_m2": 2.75, "asymmetry": 0.83}, "Ca": {"Vzz_1e21_V_per_m2": -1.31, "asymmetry": 0.39, "Vzz_axis": "along b", "isotope": "43Ca", "quadrupole_coupling_size_MHz": 1.3, "highest_NQR_line_MHz": 0.274}, "Y": {"Vzz_1e21_V_per_m2": 1.85, "asymmetry": 0.4}, "Te1": {"Vzz_1e21_V_per_m2": 21.8, "asymmetry": 0.1}, "Te2": {"Vzz_1e21_V_per_m2": -18.4, "asymmetry": 0.32}, "Te3": {"Vzz_1e21_V_per_m2": -2.77, "asymmetry": 0.27}, "Te4": {"Vzz_1e21_V_per_m2": 14.9, "asymmetry": 0.17}}}, "structure": {"cell": {"a": 19.569, "b": 4.284, "c": 8.782, "beta": 102.45}, "sites": [["Ag", "4i", 0.0414, 0, 0.713], ["Ca", "4i", 0.3761, 0, 0.9317], ["Y", "4i", 0.3367, 0, 0.4111], ["Te", "2a", 0, 0, 0], ["Te", "2d", 0, 0.5, 0.5], ["Te", "4i", 0.1735, 0, 0.3463], ["Te", "4i", 0.1845, 0, 0.8455]], "relaxed_in": "r²SCAN+rVV10", "starting_structure": "a calculated one from the Open Quantum Materials Database"}, "ground_state": {"method": "r²SCAN+rVV10", "program": "dft", "energy_above_hull_meV_per_atom": 44, "magnetic_order": "none"}, "notes_on_the_results": {"notes": ["Where the asymmetry is near 1, Vzz's sign and axis say little."]}, "run_times": {"this_property": ["r²SCAN+rVV10 single point with electric field gradients (12 atoms, 120 k-points): 16 s on 16 vCPUs (Intel Xeon)."]}}